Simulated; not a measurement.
{"material": "Cu(001) on B₂O₃(01−11) (trigonal boria structure)", "family": "metal films on oxides and halides", "design": {"metal": "Cu(001)", "substrate": "B2O3(01-11)"}, "interface": "Cu(001) on B₂O₃(01−11) (trigonal boria structure)", "metal_structure": "fcc", "model": "A clean film on a clean face, at 0 K. It is strained to a common cell with at least six of its atoms to a layer, and never to a smaller one or a multiple of that, even where the two lattices match, so it usually meets the face at many different sites. The work of adhesion is the work to part them, or twice the metal's surface energy if that is less. The contact angle follows from it by the Young–Dupré equation.", "method": "r²SCAN+rVV10 with PAW at 450 eV, in the DFT code. The learned potential PET-MAD searched for the face's reconstruction and the film's placing, and DFT relaxed the lowest that it found, with the ceramic's lower half held and the film's outer layers rigid. There is no dipole correction. Each material's crystal and surface energy, and an insulator's band edges, were calculated once beforehand, and aren't among this design's timed runs.", "check_against_measurements": {"summary": "The work of adhesion was compared with published wetting, mostly read at second hand (Harding 1970, Ogino 1973, Li 1992, Gladkikh 2015, and others). Nearly all is of liquid drops, whose works were divided by 0.78, the median ratio of the liquids' measured tensions to the calculated surface energies. On 46 pairs, changes were 0.73 J/m² off, against 0.84 for predicting none, but changes of substrate alone were no better than predicting none, and Fe, Co and Ni on silica came out about 1 J/m² too low. So the least change is supported only for a change of metal. A single contact angle, fitted to all pairs, does better, at 0.60. Pairs that reacted in the laboratory were left out, though some are allowed here, such as Ti on MgO. The angle was not scored, and the height and the barrier are unchecked. Three pairs that were found later, on Y₂O₃ and BaTiO₃, were missed by 0.4 to 0.6 J/m², and leave those figures nearly as they are. Only 16 of the listed crystals were compared, so the rest are unchecked, as are films of Sb, Bi and compounds.", "properties": {"work of adhesion": {"bar": "missed, with an error in a change of 0.73 J/m² where at most 0.45 was allowed, and 73% of signs right where 80% were needed", "least_change_taken_as_resolved": "0.8 J/m²"}}, "failed": {"a work of adhesion's change between two substrates": "an error in a change of 0.68 J/m², against a bar of 0.45 and 0.60 for predicting no change"}}, "work_of_adhesion_J_per_m2": 0.34, "work_to_part_J_per_m2": 0.34, "work_to_part_before_sides_relax_J_per_m2": 0.38, "work_to_part_by_PET_MAD_J_per_m2": 0.2, "given_back_as_sides_relax_J_per_m2": {"film": 0.01, "ceramic": 0.03}, "contact_angle_degrees": 146, "metal_surface_energy_J_per_m2": 2.02, "ceramic_surface_energy_mean_of_both_faces_J_per_m2": 0.57, "first_layer_above_highest_ceramic_atom_angstrom": 2.31, "first_layer_to_nearest_ceramic_atom": {"Cu–O": {"least_angstrom": 2.37, "mean_angstrom": 3.01, "film_atoms": 18, "film_atoms_near_the_least": 4, "near_means_within_angstrom": 0.35}, "Cu–B": {"least_angstrom": 2.89, "mean_angstrom": 3.38, "film_atoms": 18, "film_atoms_near_the_least": 6, "near_means_within_angstrom": 0.35}}, "in_the_top_angstrom_of_a_cell_of_the_bare_face": "4 O and 3 B", "area_angstrom2": 117.2, "film_principal_strains": [0.042, -0.0145], "angle_as_laid_between_film_shortest_in_plane_bond_and_face_shortest_repeat_degrees": 11.3, "k_mesh": [3, 3, 1], "electron_barrier_with_HSE06_edges_eV": 2.86, "ceramic_HSE06_gap_on_its_mesh_eV": 8.53, "barrier_range_over_the_middle_atoms_eV": 0.3, "barrier_definition": "The bulk's HSE06 conduction edge, lined up on the electrostatic potential at the slab's middle atoms, less the slab's r²SCAN+rVV10 Fermi level. The range is the span of those atoms' line-ups. That span is between single sites of a thin, relaxed slab, and isn't the mean's error. In 173 test designs the innermost atoms alone moved the mean by at most about 0.25 eV.", "bulk_HSE06_and_r2SCAN_edges_seconds_on_16_CPUs": 144, "crystals": ["B₂O₃ is indexed in P3121, with a = 4.324 Å, c = 8.221 Å, as DFT relaxed it. It started from the Crystallography Open Database's entry 1510796, which PET-MAD relaxed first."], "structure_relaxed_by_PET_MAD": {"cell_angstrom": [[-6.486, 9.034, 0.0], [-6.486, -9.034, 0.0], [0.0, 0.0, 27.866]], "elements": ["O", "O", "O", "B", "B", "B", "O", "O", "O", "O", "O", "O", "B", "B", "B", "O", "O", "O", "B", "B", "B", "O", "O", "O", "B", "B", "B", "O", "O", "O", "B", "B", "B", "O", "O", "O", "O", "O", "O", "B", "B", "B", "O", "O", "O", "O", "O", "O", "B", "B", "B", "O", "O", "O", "O", "O", "O", "B", "B", "B", "O", "O", "O", "B", "B", "B", "O", "O", "O", "B", "B", "B", "O", "O", "O", "B", "B", "B", "O", "O", "O", "O", "O", "O", "B", "B", "B", "O", "O", "O", "O", "O", "O", "B", "B", "B", "O", "O", "O", "O", "O", "O", "B", "B", "B", "O", "O", "O", "B", "B", "B", "O", "O", "O", "B", "B", "B", "O", "O", "O", "B", "B", "B", "O", "O", "O", "O", "O", "O", "B", "B", "B", "O", "O", "O", "Cu", "Cu", "Cu", "Cu", "Cu", "Cu", "Cu", "Cu", "Cu", "Cu", "Cu", "Cu", "Cu", "Cu", "Cu", "Cu", "Cu", "Cu", "Cu", "Cu", "Cu", "Cu", "Cu", "Cu", "Cu", "Cu", "Cu", "Cu", "Cu", "Cu", "Cu", "Cu", "Cu", "Cu", "Cu", "Cu", "Cu", "Cu", "Cu", "Cu", "Cu", "Cu", "Cu", "Cu", "Cu", "Cu", "Cu", "Cu", "Cu", "Cu", "Cu", "Cu", "Cu", "Cu", "Cu", "Cu", "Cu", "Cu", "Cu", "Cu", "Cu", "Cu", "Cu", "Cu", "Cu", "Cu", "Cu", "Cu", "Cu", "Cu", "Cu", "Cu"], "positions_angstrom": [[-6.876, 1.654, 5.5], [-2.552, 1.654, 5.5], [-11.2, 1.654, 5.5], [-6.295, 0.506, 5.929], [-1.971, 0.506, 5.929], [-10.619, 0.506, 5.929], [-2.619, -0.705, 5.776], [-11.267, -0.705, 5.776], [-6.943, -0.705, 5.776], [-8.33, 3.383, 6.043], [-4.006, 3.383, 6.043], [-6.168, -5.652, 6.043], [-7.436, 2.461, 6.46], [-3.112, 2.461, 6.46], [-5.274, -6.573, 6.46], [-5.858, 4.724, 6.381], [-8.02, -4.31, 6.381], [-3.696, -4.31, 6.381], [-8.817, 4.572, 6.436], [-4.493, 4.572, 6.436], [-6.655, -4.462, 6.436], [-5.186, 0.568, 6.755], [-0.862, 0.568, 6.755], [-9.51, 0.568, 6.755], [-6.646, 5.764, 6.763], [-8.808, -3.27, 6.763], [-4.484, -3.27, 6.763], [-8.018, 5.652, 6.752], [-10.18, -3.382, 6.752], [-5.857, -3.382, 6.752], [-2.884, -1.299, 6.985], [-11.532, -1.299, 6.985], [-7.208, -1.299, 6.985], [-6.144, 6.954, 7.182], [-8.306, -2.08, 7.182], [-3.982, -2.08, 7.182], [-7.13, 2.213, 7.79], [-2.806, 2.213, 7.79], [-4.968, -6.821, 7.79], [-5.494, 0.044, 7.98], [-1.17, 0.044, 7.98], [-9.818, 0.044, 7.98], [-2.213, -0.85, 8.108], [-10.861, -0.85, 8.108], [-6.537, -0.85, 8.108], [-8.79, 3.432, 8.932], [-4.467, 3.432, 8.932], [-6.629, -5.603, 8.932], [-7.719, 2.578, 8.971], [-3.395, 2.578, 8.971], [-5.557, -6.456, 8.971], [-4.79, 0.453, 9.068], [-0.466, 0.453, 9.068], [-9.113, 0.453, 9.068], [-6.159, 4.891, 9.532], [-8.321, -4.143, 9.532], [-3.997, -4.143, 9.532], [-9.447, 4.095, 9.93], [-5.123, 4.095, 9.93], [-7.285, -4.939, 9.93], [-8.012, 6.233, 9.938], [-10.174, -2.801, 9.938], [-5.85, -2.801, 9.938], [-6.65, 6.078, 9.995], [-8.811, -2.956, 9.995], [-4.488, -2.956, 9.995], [-7.139, 2.162, 10.154], [-2.815, 2.162, 10.154], [-4.977, -6.872, 10.154], [-2.324, -1.738, 10.259], [-10.974, -1.733, 10.245], [-6.65, -1.735, 10.252], [-3.687, -1.903, 10.358], [-5.85, 7.142, 10.334], [-8.012, -1.9, 10.35], [-5.092, 0.192, 10.38], [-0.763, 0.189, 10.381], [-9.411, 0.188, 10.38], [-1.818, -0.577, 10.793], [-10.466, -0.58, 10.793], [-6.142, -0.579, 10.792], [-9.11, 3.894, 11.249], [-4.794, 3.868, 11.254], [-6.945, -5.145, 11.251], [-7.693, 1.705, 11.32], [-3.368, 1.703, 11.318], [-5.517, -7.34, 11.32], [-8.743, 0.837, 11.388], [-4.425, 0.846, 11.387], [-6.578, -8.195, 11.39], [-6.514, 5.194, 12.226], [-8.672, -3.868, 12.3], [-4.37, -3.88, 12.309], [-5.5, 4.265, 12.33], [-7.627, -4.768, 12.346], [-9.791, 4.275, 12.342], [-7.117, 2.083, 12.523], [-2.762, 2.056, 12.519], [-11.389, 2.046, 12.519], [-8.292, 6.408, 13.147], [-10.453, -2.718, 13.34], [-6.121, -2.717, 13.368], [-7.176, 5.658, 13.334], [-9.36, -3.516, 13.434], [-5.001, -3.471, 13.456], [-3.678, -1.349, 13.6], [-5.836, 7.664, 13.622], [-8.001, -1.396, 13.679], [-2.306, -1.446, 13.582], [-10.945, -1.494, 13.649], [-6.627, -1.498, 13.677], [-9.422, 3.718, 13.551], [-5.222, 3.717, 13.564], [-7.279, -5.344, 13.555], [-6.629, 8.75, 13.913], [-8.792, -0.303, 13.927], [-4.491, -0.282, 13.897], [-1.512, -0.404, 13.962], [-10.158, -0.423, 13.948], [-5.849, -0.42, 13.95], [-7.459, 1.855, 13.823], [-3.046, 1.755, 13.819], [-5.186, -7.261, 13.825], [-8.297, 0.904, 14.294], [-4.013, 0.927, 14.268], [-6.121, -8.121, 14.291], [-6.91, 5.079, 14.566], [-9.104, -4.226, 14.599], [-4.667, -4.111, 14.651], [-6.301, 3.843, 14.404], [-8.345, -5.368, 14.412], [-3.985, -5.303, 14.425], [-6.974, 2.719, 14.814], [-2.375, 2.456, 14.828], [-4.558, -6.489, 14.815], [-12.219, -2.901, 17.088], [-14.758, -3.396, 17.039], [-10.082, 0.08, 17.1], [-12.598, -0.406, 17.1], [-15.113, -0.905, 17.063], [-7.902, 3.087, 16.991], [-10.447, 2.59, 16.989], [-12.97, 2.111, 17.101], [-15.484, 1.644, 16.985], [-18.005, 1.112, 17.083], [-10.813, 5.162, 16.979], [-13.332, 4.63, 17.108], [-15.863, 4.188, 17.072], [-11.847, -5.403, 17.134], [-11.163, 7.656, 17.091], [-13.67, 7.123, 17.103], [-9.717, -2.37, 17.102], [-7.565, 0.56, 17.076], [-10.8, -3.904, 18.817], [-13.348, -4.419, 18.782], [-8.63, -0.889, 18.815], [-11.164, -1.398, 18.814], [-13.687, -1.908, 18.794], [-6.486, 2.112, 18.786], [-9.005, 1.634, 18.765], [-11.513, 1.12, 18.797], [-14.063, 0.623, 18.776], [-16.541, 0.121, 18.778], [-9.364, 4.109, 18.721], [-11.85, 3.62, 18.773], [-14.41, 3.123, 18.782], [-16.895, 2.606, 18.792], [-9.712, 6.614, 18.774], [-12.214, 6.12, 18.799], [-14.763, 5.631, 18.806], [-12.593, 8.648, 18.802], [-12.237, -2.902, 20.586], [-14.76, -3.404, 20.586], [-10.075, 0.109, 20.586], [-12.598, -0.392, 20.586], [-15.12, -0.894, 20.586], [-7.913, 3.121, 20.586], [-10.436, 2.619, 20.586], [-12.958, 2.117, 20.586], [-15.48, 1.615, 20.586], [-18.002, 1.113, 20.586], [-10.796, 5.128, 20.586], [-13.318, 4.626, 20.586], [-15.84, 4.125, 20.586], [-11.877, -5.411, 20.586], [-11.156, 7.638, 20.586], [-13.678, 7.136, 20.586], [-9.715, -2.4, 20.586], [-7.553, 0.611, 20.586], [-10.796, -3.906, 22.366], [-13.318, -4.408, 22.366], [-8.634, -0.894, 22.366], [-11.156, -1.396, 22.366], [-13.678, -1.898, 22.366], [-6.472, 2.117, 22.366], [-8.994, 1.615, 22.366], [-11.517, 1.113, 22.366], [-14.039, 0.611, 22.366], [-16.561, 0.109, 22.366], [-9.355, 4.124, 22.366], [-11.877, 3.623, 22.366], [-14.399, 3.121, 22.366], [-16.921, 2.619, 22.366], [-9.715, 6.634, 22.366], [-12.237, 6.132, 22.366], [-14.759, 5.63, 22.366], [-12.598, 8.642, 22.366]]}, "structure_relaxed_by_DFT": {"cell_angstrom": [[-6.486, 9.034, 0.0], [-6.486, -9.034, 0.0], [0.0, 0.0, 27.866]], "elements": ["O", "O", "O", "B", "B", "B", "O", "O", "O", "O", "O", "O", "B", "B", "B", "O", "O", "O", "B", "B", "B", "O", "O", "O", "B", "B", "B", "O", "O", "O", "B", "B", "B", "O", "O", "O", "O", "O", "O", "B", "B", "B", "O", "O", "O", "O", "O", "O", "B", "B", "B", "O", "O", "O", "O", "O", "O", "B", "B", "B", "O", "O", "O", "B", "B", "B", "O", "O", "O", "B", "B", "B", "O", "O", "O", "B", "B", "B", "O", "O", "O", "O", "O", "O", "B", "B", "B", "O", "O", "O", "O", "O", "O", "B", "B", "B", "O", "O", "O", "O", "O", "O", "B", "B", "B", "O", "O", "O", "B", "B", "B", "O", "O", "O", "B", "B", "B", "O", "O", "O", "B", "B", "B", "O", "O", "O", "O", "O", "O", "B", "B", "B", "O", "O", "O", "Cu", "Cu", "Cu", "Cu", "Cu", "Cu", "Cu", "Cu", "Cu", "Cu", "Cu", "Cu", "Cu", "Cu", "Cu", "Cu", "Cu", "Cu", "Cu", "Cu", "Cu", "Cu", "Cu", "Cu", "Cu", "Cu", "Cu", "Cu", "Cu", "Cu", "Cu", "Cu", "Cu", "Cu", "Cu", "Cu", "Cu", "Cu", "Cu", "Cu", "Cu", "Cu", "Cu", "Cu", "Cu", "Cu", "Cu", "Cu", "Cu", "Cu", "Cu", "Cu", "Cu", "Cu", "Cu", "Cu", "Cu", "Cu", "Cu", "Cu", "Cu", "Cu", "Cu", "Cu", "Cu", "Cu", "Cu", "Cu", "Cu", "Cu", "Cu", "Cu"], "positions_angstrom": [[-6.876, 1.654, 5.5], [-2.552, 1.654, 5.5], [-11.2, 1.654, 5.5], [-6.295, 0.506, 5.929], [-1.971, 0.506, 5.929], [-10.619, 0.506, 5.929], [-2.619, -0.705, 5.776], [-11.267, -0.705, 5.776], [-6.943, -0.705, 5.776], [-8.33, 3.383, 6.043], [-4.006, 3.383, 6.043], [-6.168, -5.652, 6.043], [-7.436, 2.461, 6.46], [-3.112, 2.461, 6.46], [-5.274, -6.573, 6.46], [-5.858, 4.724, 6.381], [-8.02, -4.31, 6.381], [-3.696, -4.31, 6.381], [-8.817, 4.572, 6.436], [-4.493, 4.572, 6.436], [-6.655, -4.462, 6.436], [-5.186, 0.568, 6.755], [-0.862, 0.568, 6.755], [-9.51, 0.568, 6.755], [-6.646, 5.764, 6.763], [-8.808, -3.27, 6.763], [-4.484, -3.27, 6.763], [-8.018, 5.652, 6.752], [-10.18, -3.382, 6.752], [-5.857, -3.382, 6.752], [-2.884, -1.299, 6.985], [-11.532, -1.299, 6.985], [-7.208, -1.299, 6.985], [-6.144, 6.954, 7.182], [-8.306, -2.08, 7.182], [-3.982, -2.08, 7.182], [-7.13, 2.213, 7.79], [-2.806, 2.213, 7.79], [-4.968, -6.821, 7.79], [-5.494, 0.044, 7.98], [-1.17, 0.044, 7.98], [-9.818, 0.044, 7.98], [-2.213, -0.85, 8.108], [-10.861, -0.85, 8.108], [-6.537, -0.85, 8.108], [-8.79, 3.432, 8.932], [-4.467, 3.432, 8.932], [-6.629, -5.603, 8.932], [-7.719, 2.578, 8.971], [-3.395, 2.578, 8.971], [-5.557, -6.456, 8.971], [-4.79, 0.453, 9.068], [-0.466, 0.453, 9.068], [-9.113, 0.453, 9.068], [-6.159, 4.891, 9.532], [-8.321, -4.143, 9.532], [-3.997, -4.143, 9.532], [-9.447, 4.095, 9.93], [-5.123, 4.095, 9.93], [-7.285, -4.939, 9.93], [-8.012, 6.233, 9.938], [-10.174, -2.801, 9.938], [-5.85, -2.801, 9.938], [-6.65, 6.078, 9.995], [-8.811, -2.956, 9.995], [-4.488, -2.956, 9.995], [-7.139, 2.162, 10.154], [-2.815, 2.162, 10.154], [-4.977, -6.872, 10.154], [-2.324, -1.738, 10.273], [-10.973, -1.736, 10.265], [-6.648, -1.737, 10.27], [-3.689, -1.89, 10.327], [-5.852, 7.15, 10.313], [-8.013, -1.889, 10.324], [-5.094, 0.2, 10.391], [-0.767, 0.2, 10.392], [-9.416, 0.199, 10.391], [-1.822, -0.572, 10.786], [-10.469, -0.575, 10.787], [-6.145, -0.575, 10.787], [-9.109, 3.878, 11.238], [-4.794, 3.865, 11.242], [-6.945, -5.159, 11.238], [-7.699, 1.73, 11.333], [-3.376, 1.731, 11.331], [-5.528, -7.309, 11.334], [-8.753, 0.859, 11.384], [-4.431, 0.862, 11.384], [-6.588, -8.175, 11.386], [-6.517, 5.202, 12.188], [-8.675, -3.857, 12.23], [-4.359, -3.858, 12.235], [-5.495, 4.285, 12.33], [-7.632, -4.753, 12.338], [-9.793, 4.289, 12.336], [-7.112, 2.112, 12.509], [-2.774, 2.102, 12.505], [-11.405, 2.092, 12.507], [-8.298, 6.433, 13.092], [-10.46, -2.665, 13.209], [-6.133, -2.665, 13.22], [-7.196, 5.664, 13.299], [-9.368, -3.463, 13.361], [-5.028, -3.438, 13.371], [-3.691, -1.322, 13.559], [-5.849, 7.7, 13.565], [-8.014, -1.355, 13.601], [-2.319, -1.427, 13.549], [-10.961, -1.462, 13.59], [-6.641, -1.467, 13.603], [-9.44, 3.76, 13.55], [-5.2, 3.761, 13.56], [-7.29, -5.297, 13.55], [-6.644, 8.782, 13.882], [-8.806, -0.268, 13.895], [-4.499, -0.252, 13.875], [-1.527, -0.379, 13.917], [-10.173, -0.4, 13.921], [-5.86, -0.398, 13.913], [-7.452, 1.881, 13.824], [-3.073, 1.82, 13.821], [-5.214, -7.208, 13.827], [-8.318, 0.939, 14.253], [-4.023, 0.957, 14.234], [-6.144, -8.087, 14.254], [-6.943, 5.087, 14.516], [-9.112, -4.121, 14.537], [-4.736, -4.061, 14.563], [-6.282, 3.87, 14.417], [-8.361, -5.28, 14.42], [-4.019, -5.241, 14.427], [-6.945, 2.725, 14.791], [-2.439, 2.553, 14.801], [-4.605, -6.432, 14.794], [-12.22, -2.904, 17.11], [-14.767, -3.396, 17.082], [-10.089, 0.088, 17.13], [-12.603, -0.406, 17.139], [-15.124, -0.902, 17.105], [-7.915, 3.112, 17.072], [-10.433, 2.61, 17.068], [-12.974, 2.117, 17.139], [-15.486, 1.627, 17.077], [-18.012, 1.11, 17.127], [-10.79, 5.156, 17.074], [-13.337, 4.624, 17.133], [-15.859, 4.169, 17.151], [-11.851, -5.398, 17.177], [-11.159, 7.649, 17.128], [-13.673, 7.126, 17.125], [-9.717, -2.372, 17.124], [-7.57, 0.571, 17.125], [-10.802, -3.892, 18.846], [-13.34, -4.407, 18.821], [-8.637, -0.894, 18.836], [-11.163, -1.396, 18.837], [-13.686, -1.909, 18.818], [-6.489, 2.114, 18.821], [-9.005, 1.622, 18.808], [-11.518, 1.12, 18.825], [-14.055, 0.614, 18.817], [-16.552, 0.116, 18.817], [-9.36, 4.119, 18.784], [-11.864, 3.625, 18.815], [-14.406, 3.123, 18.825], [-16.912, 2.607, 18.836], [-9.713, 6.628, 18.82], [-12.228, 6.126, 18.824], [-14.762, 5.64, 18.837], [-12.598, 8.643, 18.83], [-12.24, -2.902, 20.594], [-14.763, -3.404, 20.594], [-10.079, 0.109, 20.594], [-12.601, -0.393, 20.594], [-15.123, -0.895, 20.594], [-7.917, 3.12, 20.594], [-10.439, 2.619, 20.594], [-12.961, 2.117, 20.594], [-15.483, 1.615, 20.594], [-18.006, 1.113, 20.594], [-10.799, 5.128, 20.594], [-13.322, 4.626, 20.594], [-15.844, 4.124, 20.594], [-11.88, -5.412, 20.594], [-11.16, 7.638, 20.594], [-13.682, 7.136, 20.594], [-9.718, -2.4, 20.594], [-7.556, 0.611, 20.594], [-10.799, -3.906, 22.375], [-13.322, -4.408, 22.375], [-8.637, -0.895, 22.375], [-11.16, -1.397, 22.375], [-13.682, -1.898, 22.375], [-6.475, 2.117, 22.375], [-8.998, 1.615, 22.375], [-11.52, 1.113, 22.375], [-14.042, 0.611, 22.375], [-16.564, 0.109, 22.375], [-9.358, 4.124, 22.375], [-11.88, 3.622, 22.375], [-14.402, 3.12, 22.375], [-16.925, 2.618, 22.375], [-9.718, 6.634, 22.375], [-12.24, 6.132, 22.375], [-14.763, 5.63, 22.375], [-12.601, 8.641, 22.375]]}, "run_times": ["search of a film's placings with PET-MAD (207 atoms): 106 s on 16 vCPUs (AMD EPYC).", "r²SCAN+rVV10 relaxation of a slab, 5 runs (72 to 207 atoms): 94 to 978 s each on 16 vCPUs (AMD EPYC, Intel Xeon).", "r²SCAN+rVV10 levels of a slab (207 atoms): 213 s on 16 vCPUs (AMD EPYC)."]}